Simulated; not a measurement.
{"guest": "Br", "face": "Al₃Ti(110)", "about": "Br in place of Ti, from the face inwards. That bears on whether it gathers at the face of a growing film of Al3Ti, or is buried in it. The face was cut from the crystal with a = 3.83, c = 8.61 Å, with Al outermost.", "method": "Plane-wave PAW DFT in VASP 6.6.1, with its usual datasets at 450 eV. rev-vdW-DF2 made the structures, from the proposals of the learned potential PET-MAD. RPBE, BEEF-vdW and r²SCAN+rVV10 are single points on those, with all lengths scaled to each one's own lattice. The face is an ideal one, in a small cell with no other defect, and energies are electronic unless they say otherwise. The slab is Al42Ti12, 10.8 Å thick with its lowest 18 atoms held, in a cell of 0.70 nm² by 24.3 Å. Its k-mesh is 3×3 for structures and 4×4 shifted for energies, which are extrapolated from a Gaussian smearing of 0.2 eV, and have a dipole correction. The slab's runs have no spin, and each state was tested for a magnet from one start in rev-vdW-DF2. Against rev-vdW-DF2's, lengths are +1.0% in RPBE, +0.1% in BEEF-vdW, -0.4% in r²SCAN+rVV10. The guest is counted from HBr less ½ H2, in the gas, and the atom that it replaces from solid Ti, which needn't be in equilibrium with this compound.", "search": "One Ti atom was replaced in each of 2 of its planes. At each site, PET-MAD relaxed 32 starts up to 1.5 Å off the site, and DFT the lowest one or two that stayed within 2.4 Å of it and left the other atoms on theirs. Any structure in which whole planes of the film had slid was set aside, even if lower, since these values are for the unfaulted film. The guest may be lower between the atoms, on top of the face, or where a neighbour has filled the site, none of which is sought here, and nor is any barrier.", "known_errors": ["Our check against measurements, mostly quoted ones, had only lone atoms in pure metals, with no halogen and only two on a lattice site. It added the interstitials' zero-point energies. For the deepest H's energy against the enthalpy of solution in the bulk, in 14 cases (H), rev-vdW-DF2 was off by a mean 0.11 eV (24% of their mean size), and by 21% in the changes between them, which met our mark. The first figure is 42% in RPBE, 52% in BEEF-vdW and 23% in r²SCAN+rVV10. For the face's state against the deepest, beside the enthalpy of segregation, in 15 cases (C, S, Si and H), rev-vdW-DF2 was off by a mean 0.29 eV (23% of their mean size), and by 56% in the changes between them, which missed our mark. The first figure is 25% in RPBE, 25% in BEEF-vdW and 30% in r²SCAN+rVV10. Those on a lattice site were off by 0.70 eV (50%) and 0.75 eV (79%), against measurements that we had marked beforehand as weak.", "In random samples, the differences between a case's states and tops moved by a mean 0.01 eV (1% of their mean size) and at most 0.10 eV, in 174 cases, with two more k-points each way in rev-vdW-DF2. Lone atoms' formation energies then moved by a mean 0.01 eV (1% of their mean size) and at most 0.14 eV, in 171 cases. The Bader charges' grid wasn't tested.", "Our DFT code, a second code with its own datasets, differed on the energies between states and tops by a mean 0.02 eV (1% of their mean size) and at most 0.14 eV, in 122 cases, and in r²SCAN+rVV10 by a mean 0.02 eV (1% of their mean size) and at most 0.15 eV, in 122 cases. It didn't repeat the formation energies.", "On lattice sites, a larger slab moved those differences in rev-vdW-DF2 by a mean 0.11 eV (13% of their mean size) and at most 0.53 eV, in 18 cases, and the formation energies by a mean 0.09 eV (5% of their mean size) and at most 0.59 eV, in 20 cases.", "Between the atoms, a larger slab moved those differences in rev-vdW-DF2 by a mean 0.08 eV (4% of their mean size) and at most 0.37 eV, in 9 cases, and the formation energies by a mean 0.05 eV (4% of their mean size) and at most 0.20 eV, in 9 cases.", "With three times the starts, on the same potential, 1 of 119 states and 1 of 15 tops were new or over 0.05 eV lower."], "sites": [{"site_under_the_outermost_atoms_Å": 1.3, "outcome": "No minimum was found with the guest on that site. DFT's starts ended 2 with the guest over 2.4 Å from the site."}, {"site_under_the_outermost_atoms_Å": 4.0, "the_guest_lies": "beside or over the vacancy, rather than in it", "formation_energy_eV": {"rev-vdW-DF2": 2.85, "RPBE": 3.57, "BEEF-vdW": 3.42, "r²SCAN+rVV10": 3.6, "range": "0.75 eV, 22% of their mean size", "signs": "agree"}, "in_rev-vdW-DF2": {"move_off_the_site_Å": 1.49, "height_over_the_clean_face's_outermost_atoms_Å": -2.53, "nearest_neighbours_Å": {"Al": [2.65, 2.76, 2.76, 2.76, 2.76, 3.05, 3.05], "Ti": [2.91, 2.92]}, "bader_charge_e": -1.0, "largest_move_of_a_film_atom_Å": 1.23, "it_and_its_neighbours_Å": "Br 0.00 0.00 -2.53; Al 0.00 0.00 0.12; Al -2.38 1.39 -2.57; Al -0.19 -2.75 -2.57; Al 0.19 2.75 -2.57; Al 2.38 -1.39 -2.57; Ti -2.27 -1.20 -1.16; Ti 2.28 1.21 -1.16; Al -2.38 -1.26 -3.97; Al 2.38 1.26 -3.97"}}], "doubts": ["Some of these results are doubtful; see the notes after them."], "notes_on_the_results": {"doubts": ["The state at 4.0 Å has one of the film's atoms 1.2 Å off its site, so its energy includes that rearrangement."]}, "run_times": ["rev-vdW-DF2 single points on a crystal at several volumes in VASP, 2 runs (2 to 4 atoms): 539 to 546 s each on 16 vCPUs (AMD EPYC).", "RPBE single points on a crystal at several volumes in VASP, 2 runs (2 to 4 atoms): 60 to 63 s each on 16 vCPUs (AMD EPYC).", "BEEF-vdW single points on a crystal at several volumes in VASP, 2 runs (2 to 4 atoms): 542 to 553 s each on 16 vCPUs (AMD EPYC).", "r²SCAN+rVV10 single points on a crystal at several volumes in VASP, 2 runs (2 to 4 atoms): 160 to 242 s each on 16 vCPUs (AMD EPYC).", "a search with the learned potential PET-MAD, 3 runs (54 atoms): 29 to 84 s each on 16 vCPUs (AMD EPYC).", "rev-vdW-DF2 relaxation of a slab in VASP, with the learned potential PET-MAD choosing the steps, 6 runs (54 atoms): 508 to 1,985 s each on 16 vCPUs (AMD EPYC).", "rev-vdW-DF2 single point on a slab in VASP, with Bader's charges by critic2, 2 runs (54 atoms): 585 to 1,061 s each on 16 vCPUs (AMD EPYC, Intel Xeon).", "RPBE, BEEF-vdW and r²SCAN+rVV10 single points on a slab in VASP, 2 runs (54 atoms): 2,172 to 2,364 s each on 16 vCPUs (AMD EPYC, Intel Xeon).", "rev-vdW-DF2 test for spin in VASP, 2 runs (54 atoms): 953 to 1,138 s each on 16 vCPUs (AMD EPYC).", "rev-vdW-DF2 relaxation of a molecule, and its single points in four functionals, in VASP, 2 runs (2 atoms): 132 to 145 s each on 16 vCPUs (AMD EPYC)."]}